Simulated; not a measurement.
{"formula": "Sc2TaRu3", "space_group": "P4/mmm", "property": "optical response and colour of a metal", "method": {"name": "r²SCAN", "program": "dft", "known_error": "In our tests on 21 metals, its reflectance near 633 nm missed the measured one by 4 percentage points in the median, but by 19 to 28 in copper, TiN and AuAl₂, and in an earlier test by 38 in VN."}, "notes": ["The spectrum is that of independent particles, without local fields or spin–orbit coupling. The free electrons' damping isn't calculated, but taken as 0.1 eV. The transitions between bands are smeared by 0.1 eV, and their lifetimes, which would smooth peaks and dips, are left out.", "A reflectance is a flat surface's at normal incidence, and the colour is that of its mirror reflection in daylight. They and ε are means over polarisations. The film is free-standing and has that mean ε, and the sunlight is AM1.5G. The sphere is far smaller than the wavelength, and a value for a range is a mean over photon energy. The dip is the lowest clear local minimum from 390 to 750 nm, and its place is only rough.", "The lowest plasmon is taken as the first energy at which ε₁ rises through zero with an ε₂ under 2, or under 5 if that zero is sharp. The strongest peak of energy loss can lie far higher. Over 8 eV ε₁ often grazes zero, so the plasmon can be many eV wide, and another zero could have counted. Its energy hasn't been tested against measurement."], "values": {"unscreened_plasma_energy_of_free_electrons_eV": 5.0, "least_unscreened_plasma_energy_over_polarisations_eV": 4.36, "polarisation_of_plasmon_and_onset": "across c", "lowest_plasmon_eV": 11.76, "interband_onset_eV": null, "reflectance_percent": {"450 nm": 50, "550 nm": 49, "633 nm": 55, "650 nm": 55}, "permittivity_at_633_nm": {"ε1": 6.0, "ε2": 26}, "dip_in_reflectance": {"wavelength_nm": 400, "reflectance_percent": 45}, "interband_ε2": {"0.5 eV": 37, "0.75 eV": 23, "1 eV": 17, "1.25 eV": 14, "1.5 eV": 19, "2 eV": 25, "3 eV": 16, "5 eV": 15}, "colour_CIELAB": {"L*": 76, "a*": 4, "b*": 1, "C*": 4}, "sunlight_absorbed_by_an_opaque_piece_percent": 46, "daylight_through_a_10_nm_film_percent": 21, "width_of_hyperbolic_range_eV": 0.0, "absorption_of_a_small_sphere_in_water_um2_per_um3": {"400 to 700 nm": 11, "700 to 1350 nm": 5.4}, "mean_interband_ε2_from_800_to_2500_nm": 21}, "structure": {"cell": {"a": 3.17, "c": 9.624}, "sites": [["Sc", "2g", 0, 0, 0.3371], ["Ta", "1a", 0, 0, 0], ["Ru", "1d", 0.5, 0.5, 0.5], ["Ru", "2h", 0.5, 0.5, 0.1561]], "relaxed_in": "r²SCAN", "starting_structure": "a calculated one from the Open Quantum Materials Database"}, "ground_state": {"method": "r²SCAN", "program": "dft", "energy_above_hull_meV_per_atom": 20, "magnetic_order": "none"}, "notes_on_the_results": {"notes": ["The free electrons' plasma energy is 5.00 eV (5.3 across c and 4.4 along c). The plasmon is given for light polarised across c, where the crystal conducts best. That polarisation's ε₁ first rises through zero at 1.23 eV, but with an ε₂ of 13 that is too damped to count as a plasmon. The lowest zero that is sharp, or has little loss, is the plasmon at 11.76 eV.", "Up to 8 eV, the mean ε₂ of the transitions between bands has local peaks of 27 at 1.8 eV and 23 at 3.6 eV. For light polarised across c, the ε₂ of the transitions between bands is already over 1 at 0.3 eV, the lowest energy that is looked at, so no onset is given. A clear window, in which it stays under 1 just above the plasmon, is looked for only where the plasmon lies under 5 eV.", "At 633 nm, depending on the polarisation, it reflects 54% across c and 57% along c, a contrast of 3 points.", "Between 0.5 and 5 eV, a small sphere of it in water absorbs with its most prominent peak at 1.22 eV, where its cross-section for each volume is 7.2 μm² per μm³ and ε is −0.47 + 14i for the polarisation that absorbs most. By 5 eV that cross-section has risen further, to 36. The sphere's plasmon needs ε₁ near −3.5 and a small ε₂.", "From 3.97 eV to 4.43 eV, ε₁ is negative for one polarisation and positive for another, and that is the widest of several such stretches. But to count as hyperbolic it has to be larger in size than ε₂ in both, and no such range is 0.05 eV wide. Within that stretch it comes nearest at 4.13 eV, where ε is −1.4 + 21i across c and 1.5 + 20i along c.", "The remaining notes are on the crystal's structure and ground state.", "The crystal lies 20 meV per atom above another structure of this formula, one built by analogy with a form of Sc₂VRu₃, in space group Cmmm."]}, "run_times": {"this_property": ["r²SCAN single point with independent-particle optics (6 atoms, 588 k-points, 147-point k-mesh for the optics, 102 bands, k·p interpolation between the k-points): 80 s on 4 vCPUs (Intel Xeon)."]}}